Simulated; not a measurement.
{"formula": "Sr2Ca2Ag15", "space_group": "R-3m", "property": "Bader charges", "method": {"name": "r²SCAN, with Bader's analysis of the density", "program": "our DFT code", "known_error": "In our tests on over 100 crystals, our DFT code's and VASP's mean charges of an element differed by 0.01 e in the median, and by about 0.3 e at most, in perchlorates, where our DFT code's match a calculation with all the electrons."}, "notes": ["A Bader charge is not an oxidation state: in a salt it's usually smaller, and in an alloy it also counts how the atoms share the space.", "Our own script averages the atoms' charges, and gives any maximum of the density on a bond between two like atoms of a non-metal or metalloid to those atoms.", "Electrons between the atoms, as in an electride, count as an atom's unless the density has a maximum there."], "structure": {"cell": {"a": 9.75, "c": 14.62}, "sites": [["Sr", "6c", 0, 0, 0.3547], ["Ca", "6c", 0, 0, 0.1063], ["Ag", "9d", 0.5, 0, 0.5], ["Ag", "18f", 0.3009, 0, 0], ["Ag", "18h", 0.1636, 0.8364, 0.4848]], "relaxed_in": "r²SCAN", "starting_structure": "a calculated one from the Alexandria database"}, "values": {"mean_charges_e": {"Sr": 1.4, "Ca": 1.31, "Ag": -0.36}, "mean_basin_volumes_Å3": {"Sr": 20.5, "Ca": 14.1, "Ag": 22.1}}, "ground_state": {"method": "r²SCAN", "program": "our DFT code", "energy_above_hull_meV_per_atom": 56, "magnetic_order": "none"}, "run_times": {"this_property": ["Our DFT code, r²SCAN single point with Bader charges (19 atoms, 200 k-points): 18 s on 16 vCPUs (Intel Xeon)."]}}